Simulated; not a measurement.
{"formula": "Ba2Pd2Ge", "space_group": "Fdd2", "property": "optical response and colour of a metal", "method": {"name": "r²SCAN", "program": "dft", "known_error": "In our tests on 21 metals, its reflectance near 633 nm missed the measured one by 4 percentage points in the median, but by 19 to 28 in copper, TiN and AuAl₂, and in an earlier test by 38 in VN."}, "notes": ["The spectrum is that of independent particles, without local fields or spin–orbit coupling. The free electrons' damping isn't calculated, but taken as 0.1 eV. The transitions between bands are smeared by 0.1 eV, and their lifetimes, which would smooth peaks and dips, are left out.", "A reflectance is a flat surface's at normal incidence, and the colour is that of its mirror reflection in daylight. They and ε are means over polarisations. The film is free-standing and has that mean ε, and the sunlight is AM1.5G. The sphere is far smaller than the wavelength, and a value for a range is a mean over photon energy."], "caution": "Some of these results are doubtful; see the notes after them.", "structure": {"cell": {"a": 10.745, "b": 15.951, "c": 6.13}, "sites": [["Ba", "16b", 0.0816, 0.2012, 0], ["Pd", "16b", 0.0913, 0.1269, 0.4943], ["Ge", "8a", 0, 0, 0.2768]], "relaxed_in": "r²SCAN", "starting_structure": "a calculated one, made by putting other elements into a structure from the Materials Project or the Crystallography Open Database and relaxing it with the learned potential PET-OMat"}, "values": {"unscreened_plasma_energy_of_free_electrons_eV": null, "polarisation_of_plasmon_and_onset": "none, as they are those of the mean ε", "lowest_plasmon_eV": null, "interband_onset_eV": null, "reflectance_percent": {"450 nm": 42, "550 nm": 47, "633 nm": 57, "650 nm": 57}, "permittivity_at_633_nm": {"ε1": -5.0, "ε2": 18}, "interband_ε2": {"0.5 eV": 27, "0.75 eV": 22, "1 eV": 29, "1.25 eV": 33, "1.5 eV": 28, "2 eV": 16, "3 eV": 9.0, "5 eV": 6.1}, "plasmonic_quality_−ε1/ε2_at_633_nm": 0.28, "colour_CIELAB": {"L*": 75, "a*": 5, "b*": 8, "C*": 9}, "sunlight_absorbed_by_an_opaque_piece_percent": 48, "daylight_through_a_10_nm_film_percent": 36, "width_of_hyperbolic_range_eV": 0.0, "absorption_of_a_small_sphere_in_water_um2_per_um3": {"400 to 700 nm": 21, "700 to 1350 nm": 4.1}, "mean_interband_ε2_from_800_to_2500_nm": 28}, "ground_state": {"method": "r²SCAN", "program": "dft", "energy_above_hull_meV_per_atom": 19, "magnetic_order": "none"}, "notes_on_the_results": {"notes": ["In this method it is a semimetal, whose few free carriers depend on how the Fermi level is smeared. Their plasma energy comes out about 0.7 eV (0.6 along a, 1.0 along b and 0.5 along c), which is too rough to count as a value, and the plasmon gets none either.", "Up to 8 eV, the mean ε₂ of the transitions between bands has a local peak of 33 at 1.2 eV. It is already over 1 at 0.3 eV, the lowest energy that is looked at, so no onset is given.", "At 633 nm, by axis, ε is −2.7 + 17i along a, −11 + 22i along b and −1.3 + 14i along c. Depending on the polarisation, it reflects 55% along a, 66% along b and 50% along c, a contrast of 16 points.", "The absorption of a small sphere of it in water has no strong, clear peak between 0.5 and 5 eV, but rises to 83 μm² per μm³ by 5 eV. The sphere's plasmon needs ε₁ near −3.5 and a small ε₂.", "From 2.12 eV to 3.55 eV, ε₁ is negative for one polarisation and positive for another, and that is the widest of several such stretches. But to count as hyperbolic it has to be larger in size than ε₂ in both, and no such range is 0.05 eV wide. Within that stretch it comes nearest at 2.33 eV, where ε is −0.68 + 13i along a, −5.0 + 9.7i along b and 4.2 + 8.5i along c.", "The remaining notes are on the crystal's structure and ground state.", "The ground state's bands, in r²SCAN, touch or overlap only slightly, and that functional can close a real gap."]}, "run_times": {"this_property": ["r²SCAN single point with independent-particle optics (10 atoms, 240 k-points, 120-point k-mesh for the optics, 185 bands, k·p interpolation between the k-points): 3.6 min on 4 vCPUs (AMD EPYC)."]}}